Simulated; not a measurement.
{"material": "amorphous Si₈₇Al₁₃ oxynitride with 22% N", "family": "silicate glasses and oxynitrides", "design": {"base": "Si", "second": "Al", "second_percent": 13, "third": null, "third_percent": 0, "fourth": null, "fourth_percent": 0, "nitrogen": 22}, "nominal_atomic_percent": {"Al": 4.74, "N": 13.98, "O": 49.57, "Si": 31.71}, "method": "One cell of this glass, which learned potentials quenched from the melt and DFT then relaxed. One cell's values scatter about the glass's. Springs kept the hot anions from pairing. So fast a quench leaves more disorder than a real glass has, and the composition may really crystallise or unmix. VASP then calculated the cells in r²SCAN+rVV10 at one k-point, without spin. A cell counts as relaxed if no force is over 0.15 eV/Å. A learned potential proposes how the ions follow a strain or a field, and directions in which it slides are pinned. That can leave one cell's modulus a fifth too high. The moduli are Voigt's averages, an upper bound. Neighbours are counted within 1.32 times the cation's usual distance to its three nearest anions, and their means are over the cations. The mean bond length averages each kind of bond's median. The formation energy is from the elements' crystals and molecules, whose runs had their own cutoff and k-meshes, with no correction. The electrons' responses are plain r²SCAN's. The spectrum is of independent electrons on a finer mesh, with the empty bands raised by HSE06's shift. Tauc's line is fitted where α is 30,000 to 200,000 per cm, and no gap is given where it ends well below the cells' lowest transitions. The index is at 633 nm, from ε∞ in a finite field, with that spectrum's dispersion.", "check_against_measurements": {"summary": "Against measurements on dense films and bulk glasses of oxides and oxynitrides, this method's mean error, and its root-mean-square error in a change, were: density 1% low and 5% (45 cases); Young's modulus 18% low and 21% (29 cases); index 1% high and 3% (34 cases); dielectric constant κ 3% low and 37% (76 cases); Tauc gap 13% low and 23% (31 cases, and 1 with no value). Over amorphous materials of all sorts, they were 1% high and 2% for 50 bond lengths, and 1% high and 13% for 53 coordination numbers. No formation energy or thermal conductivity was compared.", "properties": {"density": {"bar": "met", "least_change_taken_as_resolved": "12%"}, "Young's modulus": {"bar": "missed, with an error in a change of 21% (23% among films), against a bar of 11% and 64% for predicting no change", "least_change_taken_as_resolved": "26%"}, "refractive index": {"bar": "missed, with an error in a change of 4.1% among films, against a bar of 3.5% and 19% for predicting no change", "least_change_taken_as_resolved": "7%"}, "dielectric constant κ": {"bar": "missed, with an error in a change of 37% (45% among films), against a bar of 15% and 90% for predicting no change", "least_change_taken_as_resolved": "45%"}, "Tauc gap": {"bar": "missed, with an error in a change of 23%, against a bar of 9% and 39% for predicting no change", "least_change_taken_as_resolved": "26%"}, "mean bond length": {"bar": "missed, with an error in a change of 2.7% among films, against a bar of 2% and 22% for predicting no change", "least_change_taken_as_resolved": "4%"}, "mean coordination number": {"bar": "missed, with an error in a change of 13% (15% among films), against a bar of 10% and 69% for predicting no change", "least_change_taken_as_resolved": "17%"}}}, "atoms_in_the_cell": {"Al": 5, "N": 13, "O": 48, "Si": 30}, "density_g_per_cm3": 2.487, "youngs_modulus_gpa": 92.488, "mean_coordination": 4.029, "mean_bond_length_angstrom": 1.687, "formation_energy_ev_per_atom": -2.461, "static_dielectric_constant": 5.327, "refractive_index": 1.603, "tauc_gap_ev": 6.005, "bulk_modulus_gpa": 56.549, "shear_modulus_gpa": 37.676, "electronic_dielectric_constant": 2.529, "hse06_gap_between_levels_at_gamma_ev": 4.49, "failures": [], "structure_from_the_learned_potential": {"cubic_cell_side_angstrom": 10.899, "positions_angstrom": {"Al": [[0.489, 7.371, 1.524], [2.023, 10.52, 0.32], [4.645, 3.492, 1.284], [10.258, 9.99, 0.858], [5.768, 9.55, 8.4]], "N": [[1.29, 0.389, 4.258], [7.053, 4.799, 9.855], [0.605, 6.289, 3.056], [6.051, 10.224, 10.147], [1.413, 7.232, 5.822], [3.26, 2.013, 8.092], [2.924, 7.214, 7.748], [5.56, 8.193, 2.862], [9.952, 8.165, 0.811], [9.896, 3.635, 6.189], [3.014, 9.599, 3.673], [0.484, 10.734, 10.44], [4.649, 3.017, 10.371]], "O": [[7.712, 4.684, 1.749], [5.686, 2.652, 2.371], [10.039, 6.266, 5.323], [7.712, 3.67, 4.357], [10.105, 10.093, 8.07], [3.018, 3.581, 1.794], [5.484, 7.866, 8.265], [1.919, 2.672, 10.46], [8.709, 10.369, 4.983], [1.144, 9.707, 1.735], [5.765, 1.706, 6.749], [9.39, 5.857, 10.193], [4.645, 5.307, 8.709], [1.044, 3.432, 3.843], [7.548, 6.364, 3.75], [3.965, 7.546, 5.004], [3.439, 0.641, 10.631], [3.225, 7.371, 2.24], [7.192, 1.365, 8.925], [7.447, 7.028, 0.507], [4.567, 10.548, 7.743], [0.207, 7.708, 8.306], [8.99, 8.345, 6.727], [8.431, 1.7, 6.73], [0.535, 5.339, 7.487], [8.934, 0.021, 10.242], [7.224, 1.357, 0.703], [8.126, 8.84, 3.019], [9.951, 1.909, 4.002], [8.67, 8.207, 9.316], [3.486, 9.342, 0.443], [9.1, 3.501, 8.79], [5.373, 5.085, 0.667], [10.543, 1.602, 8.355], [0.517, 4.192, 1.37], [5.12, 0.183, 1.672], [7.168, 10.255, 7.208], [9.666, 4.437, 3.462], [6.886, 8.427, 5.261], [7.239, 0.562, 3.207], [8.777, 5.7, 7.614], [1.087, 1.723, 1.942], [4.127, 7.12, 10.369], [9.649, 10.762, 2.313], [2.612, 9.589, 6.245], [1.681, 7.313, 0.273], [0.266, 8.657, 3.902], [3.674, 0.97, 5.567]], "Si": [[7.998, 4.917, 3.311], [1.673, 3.048, 1.107], [4.228, 1.119, 7.132], [8.474, 10.389, 3.342], [7.083, 1.073, 7.345], [4.286, 6.911, 8.744], [9.557, 2.586, 7.541], [3.317, 2.173, 9.691], [0.657, 1.81, 3.552], [2.906, 7.983, 6.143], [4.054, 8.188, 3.459], [8.56, 4.987, 9.08], [10.341, 0.258, 9.249], [9.267, 3.208, 4.664], [1.335, 9.79, 3.357], [1.265, 6.795, 7.475], [7.973, 9.339, 5.987], [10.033, 5.293, 6.636], [8.911, 7.374, 10.708], [2.777, 10.68, 5.028], [6.932, 7.939, 3.67], [0.377, 4.638, 2.926], [6.326, 1.224, 2.063], [7.343, 0.478, 10.269], [0.346, 7.119, 4.543], [5.377, 4.418, 9.832], [6.982, 5.491, 0.541], [3.189, 7.658, 0.648], [9.741, 8.536, 8.139], [4.713, 10.503, 0.235]]}}, "structure_relaxed_by_dft": {"cubic_cell_side_angstrom": 10.878, "positions_angstrom": {"Al": [[0.498, 7.419, 1.529], [2.026, 10.462, 0.325], [4.622, 3.486, 1.293], [10.197, 9.992, 0.819], [5.781, 9.517, 8.392]], "N": [[1.292, 0.398, 4.249], [7.026, 4.789, 9.833], [0.605, 6.293, 3.041], [6.06, 10.178, 10.149], [1.411, 7.225, 5.812], [3.252, 2.002, 8.061], [2.918, 7.205, 7.739], [5.541, 8.189, 2.831], [9.918, 8.166, 0.805], [9.883, 3.632, 6.179], [3.003, 9.577, 3.668], [0.502, 10.688, 10.407], [4.636, 2.991, 10.357]], "O": [[7.699, 4.674, 1.739], [5.665, 2.662, 2.39], [10.019, 6.254, 5.315], [7.692, 3.671, 4.358], [10.047, 10.086, 8.048], [2.989, 3.579, 1.78], [5.482, 7.837, 8.24], [1.909, 2.654, 10.425], [8.715, 10.358, 4.978], [1.141, 9.642, 1.728], [5.778, 1.714, 6.737], [9.364, 5.848, 10.179], [4.618, 5.278, 8.69], [1.032, 3.432, 3.828], [7.526, 6.364, 3.734], [3.971, 7.539, 5.001], [3.432, 0.618, 10.603], [3.213, 7.336, 2.247], [7.206, 1.346, 8.92], [7.41, 7.023, 0.498], [4.6, 10.534, 7.731], [0.203, 7.709, 8.297], [8.978, 8.314, 6.694], [8.435, 1.687, 6.721], [0.528, 5.334, 7.489], [8.937, 0.011, 10.262], [7.207, 1.361, 0.716], [8.116, 8.836, 3.009], [9.917, 1.905, 3.99], [8.626, 8.195, 9.287], [3.49, 9.307, 0.458], [9.09, 3.491, 8.778], [5.347, 5.071, 0.668], [10.552, 1.6, 8.338], [0.488, 4.176, 1.348], [5.096, 0.197, 1.683], [7.173, 10.225, 7.199], [9.644, 4.44, 3.45], [6.855, 8.439, 5.234], [7.228, 0.568, 3.216], [8.745, 5.692, 7.601], [1.075, 1.708, 1.93], [4.133, 7.095, 10.351], [9.65, 10.755, 2.307], [2.616, 9.58, 6.245], [1.68, 7.298, 0.265], [0.246, 8.651, 3.898], [3.702, 0.955, 5.542]], "Si": [[7.977, 4.914, 3.302], [1.649, 3.035, 1.089], [4.241, 1.12, 7.109], [8.473, 10.383, 3.339], [7.087, 1.063, 7.338], [4.281, 6.886, 8.723], [9.559, 2.581, 7.528], [3.309, 2.15, 9.665], [0.648, 1.811, 3.54], [2.905, 7.972, 6.136], [4.046, 8.173, 3.452], [8.536, 4.974, 9.067], [10.342, 0.257, 9.228], [9.248, 3.206, 4.66], [1.322, 9.775, 3.35], [1.261, 6.789, 7.469], [7.965, 9.322, 5.966], [10.006, 5.289, 6.63], [8.882, 7.366, 10.686], [2.771, 10.661, 5.018], [6.912, 7.936, 3.645], [0.377, 4.643, 2.902], [6.307, 1.235, 2.079], [7.338, 0.465, 10.272], [0.342, 7.111, 4.533], [5.352, 4.397, 9.819], [6.958, 5.481, 0.539], [3.192, 7.622, 0.654], [9.707, 8.519, 8.116], [4.714, 10.471, 0.249]]}}, "run_times": ["melt and quench on the learned potential PET-MAD-S 1.6 (with VASP's single points, to correct its pressure), 6 runs (96 to 104 atoms): 5,469 to 7,789 s each on 4 vCPUs (AMD EPYC).", "r²SCAN+rVV10 relaxation in VASP, 6 runs (96 to 104 atoms): 220 to 524 s each on 16 vCPUs (AMD EPYC, Intel Xeon).", "r²SCAN response to a field in VASP, 4 runs (96 to 104 atoms): 1,194 to 2,447 s each on 16 vCPUs (AMD EPYC, Intel Xeon).", "r²SCAN+rVV10 force constants in VASP, 4 runs (96 to 104 atoms): 389 to 604 s each on 16 vCPUs (AMD EPYC, Intel Xeon).", "r²SCAN+rVV10 elastic constants in VASP, 6 runs (96 to 104 atoms): 537 to 1,073 s each on 16 vCPUs (AMD EPYC, Intel Xeon).", "HSE06 levels in VASP, 4 runs (96 to 104 atoms): 106 to 133 s each on 16 vCPUs (AMD EPYC).", "r²SCAN optical spectrum in VASP, 4 runs (96 to 104 atoms): 468 to 607 s each on 16 vCPUs (AMD EPYC, Intel Xeon).", "r²SCAN response to a field in VASP (again, by damped steps, as the Born charges had missed their sum rule), 2 runs (96 to 104 atoms): 1,887 to 3,807 s each on 16 vCPUs (AMD EPYC)."]}